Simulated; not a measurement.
{"formula": "ZrS2", "space_group": "P-3m1", "property": "electronic permittivity and Born charges", "method": {"name": "HSE06 perturbation theory, with the ions held, on the structure from r²SCAN+rVV10", "program": "dft", "known_error": "In our tests of HSE06 on 19 crystals without moments, the electronic permittivity was typically 2% from the measured one, and at worst 35% too low."}, "notes": ["The indices and the reflectance, at normal incidence, hold well below the gap and above the vibrations, and the polarisability is by Clausius and Mossotti's relation. A single permittivity is a mean over directions, and the single index and the reflectance follow from the mean electronic permittivity. The principal indices are listed lowest first, and the birefringence is their spread.", "Tensors have x along a and y in the plane of a and b, and a Born tensor is that of the atom at its site's listed position, with a row for each direction of the field.", "The structure's stability wasn't tested in HSE06.", "The remaining notes are on the crystal's structure and ground state.", "The gap in r²SCAN+rVV10 is typically 20 to 30% too narrow, by our tests."], "caution": "Some of these results are doubtful; see the notes after them.", "structure": {"cell": {"a": 3.674, "c": 5.86}, "sites": [["Zr", "1a", 0, 0, 0], ["S", "2d", "1/3", "2/3", 0.2462]], "relaxed_in": "r²SCAN+rVV10", "starting_structure": "a calculated one from the Materials Project"}, "values": {"electronic_permittivity": 7.35, "refractive_index": 2.71, "principal_refractive_indices": [2.186, 2.938, 2.938], "birefringence": 0.751, "reflectance_below_the_gap": 0.212, "electronic_polarisability_Å3_per_formula_unit": 11.1, "electronic_permittivity_tensor": [[8.63, 0, 0], [0, 8.63, 0], [0, 0, 4.78]], "born_charges_e": [{"site": "Zr", "mean": 5.06, "tensor": [[6.6, 0, 0], [0, 6.6, 0], [0, 0, 1.98]]}, {"site": "S", "mean": -2.53, "tensor": [[-3.3, 0, 0], [0, -3.3, 0], [0, 0, -0.99]]}]}, "measured": ["Measured: electronic permittivity 9.23 (CdI2 type, in the basal plane, 298 K, infrared reflectance).", "Measured: electronic permittivity 9.23 (in the basal plane, infrared reflectivity).", "Measured: refractive index 3.14 (in the basal plane).", "Measured: refractive index 3.14 (at 589 nm, middle principal value)."], "ground_state": {"method": "r²SCAN+rVV10", "program": "dft", "energy_above_hull_meV_per_atom": 0, "magnetic_order": "none"}, "notes_on_the_results": {"notes": ["Where the gap without exact exchange is narrow or closed, as it is here, HSE06's electronic permittivity can be far off."]}, "run_times": {"this_property": ["HSE06 single point (3 atoms, 75 k-points): 6 s on 16 vCPUs (AMD EPYC).", "HSE06 DFPT permittivity and Born charges with their ground state (3 atoms, 75 k-points, 600-point k-mesh for the field's response in a reduced basis, 32-point k-mesh for the exact exchange in that response): 3.7 min on 16 vCPUs (AMD EPYC).", "Together these used 61 vCPU-minutes."]}}